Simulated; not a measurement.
{"title": "Cl* + H* → HCl(g), at the two atoms of one dimer (Si–Cl and Si–H) on otherwise H-covered Si(001)-2×1, calculated in a cell of four dimers", "sort": "recombinative desorption", "process": "epitaxy on Si from the vapour, or its doping, pretreatment or contamination", "equation": "Cl* + H* → HCl(g)", "surface": "H-covered Si(001)-2×1, calculated in a cell of four dimers: rows of dimers, four to a cell. Each dangling bond bears H, except at the reacting site. The site is the two atoms of one dimer (Si and Si), of which the first bears Cl and the second H. In the equation, * marks a group on the surface.", "series": [{"series": "recombinative desorption, as the face changes (reaction: Cl* + H* → HCl(g); crystal: Si; cover of the other sites: H)", "what_changes": "the face", "here": "(001)-2×1 in a cell of four dimers, at the two atoms of one dimer (Si–Cl and Si–H)"}, {"series": "recombinative desorption, as the reaction changes (crystal: Si; face: (001)-2×1 in a cell of four dimers; cover of the other sites: H; site: the two atoms of one dimer)", "what_changes": "the reaction", "here": "Cl* + H* → HCl(g), at the two atoms of one dimer (Si–Cl and Si–H)"}, {"series": "recombinative desorption, as the cover of the other sites changes (reaction: Cl* + H* → HCl(g); crystal: Si; face: (001)-2×1 in a cell of four dimers; at the two atoms of one dimer (Si–Cl and Si–H))", "what_changes": "the cover of the other sites", "here": "H"}, {"series": "recombinative desorption, as the site changes (reaction: Cl* + H* → HCl(g); crystal: Si; face: (001)-2×1 in a cell of four dimers; cover of the other sites: H)", "what_changes": "the site", "here": "at the two atoms of one dimer (Si–Cl and Si–H)"}], "method": {"slab": "The slab has 7 atomic layers, and was built at the bulk's r²SCAN+rVV10 lattice constants. Its lowest two layers are held, as is the underside's ending of H. The top's reconstruction and cover were chosen, and weren't tested against others. For this record DFT relaxed all but the 32 held atoms of the slab's 80 (Si₅₆H₂₃Cl), in a periodic cell of 10.87 by 10.87 Å at 90° (1.18 nm²) that is 25 Å high.", "dft": "Plane-wave PAW DFT in our DFT code, with a cutoff of 510 eV (around which the plane waves fade out), a 2×2 mesh of k-points shifted from Γ by 0.5 and 0.5 of a step, Gaussian smearing of 0.02 eV and a dipole correction. Each gas is one molecule in a box, at the same cutoff. Structures were converged on r²SCAN+rVV10's own forces, to 0.03 eV/Å unless a doubt says otherwise, by our optimiser, in which a learned potential only chooses the next point. Each energy is then a single point with a search for lower electronic states, magnetic ones included. The values in HSE06-D3(BJ), rev-vdW-DF2 and RPBE are such single points on r²SCAN+rVV10's structures, and not those methods' own minima or saddles. RPBE has no dispersion term, so can put a state that dispersion binds, as it does a large adsorbed molecule, far too high.", "search": "Paths were searched with the potential PET-MAD (PET-MAD-S 1.6, learned from r²SCAN without spin), with D3(BJ) added. From 3 choices of reacting atoms it relaxed 95 poses with the bonds half made, tried to climb from 3 of them to saddles, and drove the bonds from 10 other starts, and found 8 paths, repeats included. 2 of the lowest paths were then tried in DFT. The record gives one that runs downhill from the gas if there is one, and otherwise the lowest, preferring those without side reactions. A lower path, or another reaction altogether, may exist.", "clusters": "A value “on a cluster” is the slab's in HSE06-D3(BJ), plus the named method's less HSE06-D3(BJ)'s on H13ClSi9, which is cut from each structure around the reacting atoms, with H on its 12 cut bonds. A gas is its own cluster. Those runs are our DFT code's, all-electron and scalar-relativistic, with the functionals in x2c-TZVPPall with added diffuse functions, and with no counterpoise correction. CCSD(T) is on restricted Hartree–Fock orbitals, with a frozen core and frozen natural orbitals, in x2c-TZVPPall, and MP2 adds the step to x2c-QZVPPall with diffuse functions, without extrapolating. Whatever the cluster leaves out, such as most of a molecule's binding by dispersion, stays the hybrid's. As a test of the cut, the change from r²SCAN+rVV10 to HSE06-D3(BJ) in the reaction energy differs by 0.02 eV between cluster and slab, or 1% of that value.", "zero_point_terms": "They are harmonic, from the vibrations of 8 atoms at and around the reacting bonds, with all the others held. Each is for r²SCAN+rVV10's own states, and needn't suit a method whose value is between others."}, "known_errors": ["This sort of step missed our check against measurements. Against 6 measured barriers to the desorption of H₂ from Si, Ge and diamond, and of HCl and HBr from Ge, with zero-point terms added and the lowest of our mechanisms for each, r²SCAN+rVV10 was off by 0.33 eV on average (15% of their mean size), and too high in 4. On the same structures the error was 0.34 eV (15%) in HSE06-D3(BJ), 0.43 eV (19%) in rev-vdW-DF2, 0.49 eV (21%) in RPBE. Of 8 differences over 0.3 eV between those cases, r²SCAN+rVV10 had the right sign in 8, and was off by 0.63 eV (39%) on average. Most of the references rest on desorption peaks with an assumed prefactor, and are uncertain by about 15%. The largest misses, on diamond, are each for one mechanism. ", "In 94 random steps of this kind, a second search with two to four times the tries found a path more than 0.1 eV lower, or one with no barrier, in 6, where barriers averaged 1.0 eV. Six slower ones hadn't ended, and neither search can find a mechanism that wasn't among its routes.", "On our structures, mostly of non-metals, VASP's single points repeated 133 of r²SCAN+rVV10's barriers to 0.008 eV on average (1% of their mean size), and 159 reaction energies to 0.012 eV (1%). A finer k-mesh moved such values by under 0.01 eV on average (under 1%), and by 0.17 eV at most.", "Energies are electronic ones, extrapolated to no smearing, with no zero-point, thermal or entropy terms and no spin–orbit coupling. They hold for this slab and coverage, and the slab's size wasn't varied for this case."], "reacting_bonds": {"site_and_mechanism": "the two groups join and leave", "bonds_to_form": ["Cl80–H79"], "bonds_to_break": ["Si8–H79"], "pairs_that_the_search_drew_together": ["Si6–H79"], "bonds_free_to_break_or_stay": ["Si6–Cl80"]}, "outcome": "No saddle was found. The atoms were dragged into the product's bonding, and fell out of it when they were let go. So as far as it was followed, the step needs only the rise to the products apart. The rest of the way to the gas wasn't calculated.", "values": [{"quantity": "rise with no saddle", "definition": "The energy of the products apart less that of the surface before the step. r²SCAN+rVV10 found no saddle on the way. The other methods didn't test for one.", "eV": {"r²SCAN+rVV10": 3.07, "CCSD(T) on a cluster": 2.99, "HSE06-D3(BJ)": 3.02, "rev-vdW-DF2": 2.82, "RPBE": 2.5, "ωB97M-V on a cluster": 3.12}, "agreement": "The slab's 3 methods with dispersion span 0.25 eV, or 8% of r²SCAN+rVV10's value.", "zero_point_term_to_add_eV": {"r²SCAN+rVV10": -0.08}}, {"quantity": "reaction energy", "definition": "The energy of the products apart less that of the surface before the step. It's negative where the step releases energy. The surface after is the lowest of 3 relaxed forms.", "eV": {"r²SCAN+rVV10": 3.07, "CCSD(T) on a cluster": 2.99, "HSE06-D3(BJ)": 3.02, "rev-vdW-DF2": 2.82, "RPBE": 2.5, "ωB97M-V on a cluster": 3.12}, "agreement": "The slab's 3 methods with dispersion agree on the sign, and span 0.25 eV, or 8% of r²SCAN+rVV10's value. RPBE, without dispersion, has the same sign as r²SCAN+rVV10.", "zero_point_term_to_add_eV": {"r²SCAN+rVV10": -0.08}}], "notes": ["HSE06-D3(BJ)'s values, and those on a cluster that build on them, are less sure, since the program warned of the surface after the step (dispersion reference change)."], "states": {"about": "All of these are r²SCAN+rVV10's, unless a key names another method. An atom's number is its place in the cell, and a bonded neighbour is any atom within about 1.3 times the sum of the covalent radii, which at a saddle can be a mere contact. Energies count from the surface before the step, with any arriving gas far away. Stiff vibrations are the harmonic ones above 1300 cm⁻¹, of the atoms around the reacting bonds alone. Bader's charges are left out where their basins were doubtful, and on a slab with covalent bonds between like atoms, where their signs can mislead. Löwdin's are on another scale, and are too positive by the electrons that their orbitals miss, as their mean shows. A slab's gap and edges are those of the whole thin slab at its k-points, surface states and underside included, so they aren't the material's own. Those points omit Γ, so they can overstate even the slab's gap, and serve only to compare states. Where a molecule has no bound empty level, its LUMO is a state of its box. The dipole is the whole cell's, and is positive where its positive end is on top.", "in_order": [{"state": "the surface before the step", "is": "a minimum", "energy_eV": 0.0, "lengths_Å": {"Cl80–H79": 3.71, "Si8–H79": 1.49, "Si6–H79": 3.24, "Si6–Cl80": 2.08}, "stiff_vibrations_per_cm": [2165], "bonded_neighbours_Å": {"Si6": "Cl80 2.08, Si12 2.35, Si13 2.35, Si8 2.41", "Si8": "H79 1.49, Si16 2.35, Si14 2.35, Si6 2.41", "H79": "Si8 1.49", "Cl80": "Si6 2.08"}, "loewdin_charges_e": {"Si6": 0.37, "Si8": 0.14, "H79": -0.04, "Cl80": -0.25, "mean of all atoms": 0.04}, "gap_eV": {"r²SCAN+rVV10": 1.65, "HSE06-D3(BJ)": 2.09}, "band_edges_from_the_vacuum_eV": {"r²SCAN+rVV10": {"highest_filled": -5.43, "lowest_empty": -3.78}, "HSE06-D3(BJ)": {"highest_filled": -5.69, "lowest_empty": -3.61}}, "dipole_e_Å": -0.03}, {"state": "the path's start", "is": "a minimum", "energy_eV": 0.0, "lengths_Å": {"Cl80–H79": 3.71, "Si8–H79": 1.49, "Si6–H79": 3.24, "Si6–Cl80": 2.08}}, {"state": "the path's end", "is": "no minimum, but the point to which the atoms were dragged", "energy_eV": 2.4, "lengths_Å": {"Cl80–H79": 1.64, "Si8–H79": 2.02, "Si6–H79": 2.18, "Si6–Cl80": 2.21}}, {"state": "the surface after the step", "is": "a minimum", "bonded_neighbours_Å": {"Si6": "Si8 2.30, Si13 2.33, Si12 2.33", "Si8": "Si6 2.30, Si16 2.38, Si14 2.38"}, "loewdin_charges_e": {"Si6": 0.22, "Si8": -0.14, "mean of all atoms": 0.04}, "gap_eV": {"r²SCAN+rVV10": 1.05, "HSE06-D3(BJ)": 1.43}, "band_edges_from_the_vacuum_eV": {"r²SCAN+rVV10": {"highest_filled": -5.15, "lowest_empty": -4.1}, "HSE06-D3(BJ)": {"highest_filled": -5.33, "lowest_empty": -3.9}}, "dipole_e_Å": 0.04}, {"state": "the leaving gas", "is": "a molecule of HCl", "lengths_Å": {"Cl80–H79": 1.28}, "stiff_vibrations_per_cm": [2971], "bonded_neighbours_Å": {"H79": "Cl80 1.28", "Cl80": "H79 1.28"}, "loewdin_charges_e": {"H79": 0.28, "Cl80": -0.19, "mean of all atoms": 0.05}, "homo_lumo_gap_eV": {"r²SCAN+rVV10": 7.77, "HSE06-D3(BJ)": 8.29}}]}, "structures": {"about": "Positions in Å of the reacting groups and the atoms that hold them, with the vacuum along +z. The slab is periodic in its plane, so two bonded atoms may be printed a cell apart. The minima and saddles are r²SCAN+rVV10's.", "the path's start": "Si6 5.95 5.95 14.95; Si8 7.65 7.65 14.98; Si12 6.88 4.14 13.76; Si13 4.14 6.88 13.76; Si14 9.44 6.72 13.77; Si16 6.72 9.44 13.77; H79 8.00 8.00 16.39; Cl80 5.40 5.40 16.88", "the surface after the step": "Si6 6.19 6.19 14.53; Si8 7.75 7.75 15.18; Si12 6.90 4.11 13.76; Si13 4.11 6.90 13.76; Si14 9.40 6.74 13.80; Si16 6.74 9.40 13.80"}, "run_times": ["relaxations with the learned potential PET-MAD and D3(BJ) (80 atoms): 24 s on 8 vCPUs (AMD EPYC).", "search for the step's paths with the learned potential PET-MAD and D3(BJ) (80 atoms): 2,378 s on 16 vCPUs (AMD EPYC).", "r²SCAN+rVV10 relaxation in our DFT code, with the learned potential PET-MAD choosing the steps, 4 runs (78 to 80 atoms): 36 to 75 s each on 16 vCPUs (AMD EPYC).", "r²SCAN+rVV10 single point in our DFT code, with a search for lower electronic states, 7 runs (78 to 80 atoms): 66 to 167 s each on 16 vCPUs (AMD EPYC, Intel Xeon).", "r²SCAN+rVV10 search for saddles and their ends in our DFT code, with the learned potential PET-MAD choosing the steps (80 atoms): 8,019 s on 16 vCPUs (AMD EPYC).", "r²SCAN+rVV10 relaxation of a molecule in our DFT code, with the learned potential PET-MAD choosing the steps (2 atoms): 20 s on 8 vCPUs (AMD EPYC).", "r²SCAN+rVV10 single point of a molecule in our DFT code, with a search for lower electronic states (2 atoms): 21 s on 8 vCPUs (AMD EPYC).", "rev-vdW-DF2 single point of a molecule in our DFT code, with a search for lower electronic states (2 atoms): 13 s on 8 vCPUs (AMD EPYC).", "RPBE single point of a molecule in our DFT code, with a search for lower electronic states (2 atoms): 10 s on 8 vCPUs (AMD EPYC).", "HSE06-D3(BJ) single point of a molecule in our DFT code, with a search for lower electronic states (2 atoms): 19 s on 8 vCPUs (AMD EPYC).", "rev-vdW-DF2 single point in our DFT code, with a search for lower electronic states, 2 runs (78 to 80 atoms): 45 to 61 s each on 16 vCPUs (AMD EPYC).", "RPBE single point in our DFT code, with a search for lower electronic states, 2 runs (78 to 80 atoms): 38 to 60 s each on 16 vCPUs (AMD EPYC).", "HSE06-D3(BJ) single point in our DFT code, with a search for lower electronic states, 2 runs (78 to 80 atoms): 13 to 16 s each on one H200.", "r²SCAN+rVV10 force constants by finite differences in our DFT code, 2 runs (78 to 80 atoms): 310 to 441 s each on 16 vCPUs (AMD EPYC).", "r²SCAN+rVV10 force constants by finite differences in our DFT code (2 atoms): 23 s on 8 vCPUs (AMD EPYC).", "single points of a molecule or a capped cluster in HSE06-D3(BJ), ωB97M-V, r²SCAN+rVV10, in a triple-zeta basis, in our DFT code, 3 runs (2 to 23 atoms): 4 to 38 s each on 8 vCPUs (AMD EPYC).", "CCSD(T) of a molecule or a capped cluster in a triple-zeta basis, with MP2 in a quadruple-zeta one, in our DFT code, 2 runs (21 to 23 atoms): 114 to 119 s each on 32 vCPUs (AMD EPYC).", "CCSD(T) of a molecule or a capped cluster in a triple-zeta basis, with MP2 in a quadruple-zeta one, in our DFT code (2 atoms): 5 s on 8 vCPUs (AMD EPYC)."]}